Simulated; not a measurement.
{"formula": "NpPo", "space_group": "R-3m", "property": "optical response and colour of a metal", "method": {"name": "r²SCAN+rVV10", "program": "dft", "known_error": "In our tests on 21 metals, its reflectance near 633 nm missed the measured one by 4 percentage points in the median, but by 19 to 28 in copper, TiN and AuAl₂, and in an earlier test by 38 in VN."}, "notes": ["The spectrum is that of independent particles, without local fields or spin–orbit coupling. The free electrons' damping isn't calculated, but taken as 0.1 eV. The transitions between bands are smeared by 0.1 eV, and their lifetimes, which would smooth peaks and dips, are left out.", "A reflectance is a flat surface's at normal incidence, and the colour is that of its mirror reflection in daylight. They and ε are means over polarisations. The film is free-standing and has that mean ε, and the sunlight is AM1.5G. The sphere is far smaller than the wavelength, and a value for a range is a mean over photon energy. The dip is the lowest clear local minimum from 390 to 750 nm, and its place is only rough.", "These are the figures of the magnetic order that is given, and can change much with that order. The plasma energy and colour can be far off if the moments are false. Correlation, which makes the electrons of a narrow f band heavier, is left out, so the real plasma energies are probably lower. r²SCAN+rVV10 misplaces the f levels of Np, so the transitions from or to them are unreliable.", "The lowest plasmon is taken as the first energy at which ε₁ rises through zero with an ε₂ under 2, or under 5 if that zero is sharp. The strongest peak of energy loss can lie far higher. Over 8 eV ε₁ often grazes zero, so the plasmon can be many eV wide, and another zero could have counted. Its energy hasn't been tested against measurement.", "The remaining notes are on the crystal's structure and ground state.", "Three compounds that might be among its lowest competing phases, Np₅Po₃ (structure by analogy, space group P6_3/mcm, with 16 atoms in its primitive cell), Np₃Po₄ (structure by analogy, space group I-43d, with 14 atoms in its primitive cell) and Np₂Po₃ (structure by analogy, space group I-42d, with 40 atoms in its primitive cell), went uncalculated, so the energy above the hull may be too low.", "Nearly all the compounds of Po from which the hull is built are copies of like elements' compounds, so a missing competing phase is likelier than usual.", "A partly filled 5f shell has several states in r²SCAN, and a calculation can end in one that is up to 0.1 eV per atom above the lowest, with another gap and another ranking of the magnetic orders. In our tests, r²SCAN's volumes for metals with moments on uranium, plutonium or americium ran from 6% too small to 15% too large. An order of the 5f electrons can distort a crystal far more here than it really does: in our tests it strained a cubic one by 3.5%.", "The ground state's moments on neptunium are the spins alone, without the orbital moments that spin–orbit coupling brings. The real moments on neptunium, and their order, may be quite different, and in many such metals they vanish.", "DFT can miss strong correlation in the 5f bands of neptunium, so the real states at the Fermi level may be quite different.", "r²SCAN+rVV10 can give a metal moments that are too large, or that the real one lacks, and can choose the wrong order."], "values": {"unscreened_plasma_energy_of_free_electrons_eV": 2.56, "least_unscreened_plasma_energy_over_polarisations_eV": 2.39, "polarisation_of_plasmon_and_onset": "none, as they are those of the mean ε", "lowest_plasmon_eV": 11.06, "interband_onset_eV": null, "reflectance_percent": {"450 nm": 24, "550 nm": 30, "633 nm": 34, "650 nm": 34}, "permittivity_at_633_nm": {"ε1": 1.2, "ε2": 7.4}, "dip_in_reflectance": {"wavelength_nm": 430, "reflectance_percent": 23}, "interband_ε2": {"0.5 eV": 10, "0.75 eV": 20, "1 eV": 32, "1.25 eV": 22, "1.5 eV": 13, "2 eV": 7.3, "3 eV": 4.8, "5 eV": 10}, "colour_CIELAB": {"L*": 62, "a*": 2, "b*": 8, "C*": 9}, "sunlight_absorbed_by_an_opaque_piece_percent": 56, "daylight_through_a_10_nm_film_percent": 53, "width_of_hyperbolic_range_eV": 0.0, "absorption_of_a_small_sphere_in_water_um2_per_um3": {"400 to 700 nm": 19, "700 to 1350 nm": 10}, "mean_interband_ε2_from_800_to_2500_nm": 21}, "structure": {"cell": {"a": 4.46, "c": 11.658}, "sites": [["Np", "3a", 0, 0, 0], ["Po", "3b", 0, 0, 0.5]], "relaxed_in": "r²SCAN+rVV10", "starting_structure": "a guess, made by putting other elements into another crystal's structure, with its cell estimated from like compounds, by learned potentials and a fit to DFT's volumes"}, "ground_state": {"method": "r²SCAN+rVV10", "program": "dft", "energy_above_hull_meV_per_atom": 11, "magnetic_order": "antiferromagnetic"}, "notes_on_the_results": {"notes": ["The free electrons' plasma energy is 2.56 eV (2.6 across c and 2.4 along c). The mean ε₁ first rises through zero at 0.56 eV, but with an ε₂ of 15 that is too damped to count as a plasmon. The lowest zero that is sharp, or has little loss, is the plasmon at 11.06 eV.", "Up to 8 eV, the mean ε₂ of the transitions between bands has local peaks of 34 at 1.0 eV and 12 at 5.4 eV. It is already over 1 at 0.3 eV, the lowest energy that is looked at, so no onset is given. A clear window, in which it stays under 1 just above the plasmon, is looked for only where the plasmon lies under 5 eV.", "At 633 nm, depending on the polarisation, it reflects 31% across c and 40% along c, a contrast of 10 points by the unrounded values.", "Between 0.5 and 5 eV, a small sphere of it in water absorbs with its most prominent peak at 1.72 eV, where its cross-section for each volume is 23 μm² per μm³ and ε is −1.8 + 6.4i for the polarisation that absorbs most. By 5 eV that cross-section has risen further, to 32. The sphere's plasmon needs ε₁ near −3.5 and a small ε₂.", "From 0.96 eV to 1.36 eV, ε₁ is negative for one polarisation and positive for another, and that is the widest of several such stretches. But to count as hyperbolic it has to be larger in size than ε₂ in both, and no such range is 0.05 eV wide. Within that stretch it comes nearest at 1.22 eV, where ε is −11 + 19i across c and 17 + 30i along c.", "The remaining notes are on the crystal's structure and ground state.", "The crystal's relaxation began in space group Fm-3m with 2 atoms in the primitive cell, and didn't keep that symmetry."]}, "run_times": {"this_property": ["r²SCAN+rVV10 single point with independent-particle optics (4 atoms, 1,728 k-points, 61 empty bands, k·p interpolation between the k-points, spin-polarised): 21 min on 16 vCPUs (Intel Xeon)."]}}